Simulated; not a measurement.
{"formula": "TmNiP", "space_group": "P6_3/mmc", "property": "plasma frequency and Fermi velocity", "method": {"name": "r²SCAN", "program": "Our DFT code and BoltzTraP2 26.3.1", "known_error": "In our tests on 28 metals, its plasma frequencies missed the measured ones by 13% in the median and were mostly too high, most of all in the magnets Fe and FeSn, at 1.7 and 2.6 times the measured."}, "notes": ["BoltzTraP2 interpolated the bands from 10400 irreducible k-points. The sums over the Fermi surface are at 300 K, without spin–orbit coupling. The plasma frequency is Drude's, unscreened. All electrons are taken to have one mean free path λ, which isn't calculated. Correlations that make electrons heavier are left out.", "The remaining notes are on the crystal's structure and ground state.", "Tm is calculated as trivalent, with its 4f electrons held in the core, so their moment and levels are left out. Its PAW file is pslibrary's, regenerated with an added f projector that was set by agreement with VASP."], "values": {"plasma_frequency_eV": 3.73, "rms_fermi_velocity_1e5_m_per_s": 4.57, "resistivity_times_mean_free_path_1e-16_ohm_m2": 17.2, "lowest_plasma_frequency_eV": 3.37, "highest_plasma_frequency_eV": 3.89, "resistivity_times_mean_free_path_along_best_axis_1e-16_ohm_m2": 16.9, "resistivity_times_mean_free_path_along_worst_axis_1e-16_ohm_m2": 17.8}, "structure": {"cell": {"a": 3.845, "c": 15.102}, "sites": [["Tm", "2a", 0, 0, 0], ["Tm", "2b", 0, 0, 0.25], ["Ni", "4f", "1/3", "2/3", 0.1299], ["P", "4f", "1/3", "2/3", 0.6221]], "relaxed_in": "r²SCAN", "starting_structure": "a calculated one from the Materials Project"}, "ground_state": {"method": "r²SCAN", "program": "our DFT code", "energy_above_hull_meV_per_atom": 0, "magnetic_order_without_4f_moments": "none"}, "notes_on_the_results": {"notes": ["The plasma frequency is 3.89 eV in the ab plane and 3.37 along c, with a root mean square of 3.73. On their own k-mesh, these sums have 0.41 states per eV and atom at the Fermi level.", "The resistivity times λ is 16.9 × 10⁻¹⁶ Ω m² in the ab plane and 17.8 along c, with a harmonic mean of 17.2."]}, "run_times": {"this_property": ["Our DFT code, r²SCAN single point with band energies (12 atoms, 300 k-points, bands at 38 k-points): 15 s on 4 vCPUs (AMD EPYC).", "Our DFT code, r²SCAN single point with band energies, 23 runs (12 atoms, 300 k-points): from 11 s (bands at 99 k-points) to 45 s (bands at 1,155 k-points) on 16 vCPUs (AMD EPYC), summing to 9.6 min.", "BoltzTraP2, band interpolation and Boltzmann transport, 5 runs (12 atoms, 10 bands): from 4 s (38 irreducible k-points) to 21 s (1,456 irreducible k-points) on 4 vCPUs (AMD EPYC), summing to 41 s.", "BoltzTraP2, band interpolation and Boltzmann transport, 2 runs (12 atoms, 10 bands): 89 s (3,672 irreducible k-points) and 15 min (10,400 irreducible k-points) on 32 vCPUs.", "Together these used 11 vCPU-hours."]}}